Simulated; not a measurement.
{"formula": "C4H12Br4CuN2", "space_group": "C2/c", "property": "Bader charges", "method": {"name": "r²SCAN+rVV10, with Bader's analysis of the density", "program": "our DFT code", "known_error": "In our tests on over 100 crystals, our DFT code's and VASP's mean charges of an element differed by 0.01 e in the median, and by about 0.3 e at most, in perchlorates, where our DFT code's match a calculation with all the electrons."}, "notes": ["Sites are numbered by element in the order of the structure's list, and are given only where an element's atoms differ by 0.05 e or more.", "A Bader charge is not an oxidation state: in a salt it's usually smaller, and in an alloy it also counts how the atoms share the space.", "Our own script averages the atoms' charges, and gives any maximum of the density on a bond between two like atoms of a non-metal or metalloid to those atoms.", "The remaining notes are on the crystal's structure and ground state.", "r²SCAN binds monovalent Cu in halides too weakly against divalent Cu and the metal, by 0.3 to 0.5 eV for each Cu atom in our tests against measurement. So it makes the real CuCl, CuBr and CuI unstable, and halides with less Cu too stable.", "Without a U, the gap in r²SCAN+rVV10 of a compound with moments on an open d shell can be several times too narrow.", "r²SCAN+rVV10 can choose the wrong magnetic order, or give one to a crystal that really has none."], "caution": "The crystal's structure or ground state is in some doubt; see the notes after the results.", "structure": {"cell": {"a": 15.113, "b": 5.719, "c": 13.257, "beta": 94.15}, "sites": [["N", "8f", 0.3278, 0.1407, 0.0468], ["H", "8f", 0.1063, 0.2088, 0.0716], ["H", "8f", 0.1285, 0.4966, -0.0563], ["H", "8f", 0.1485, 0.2288, 0.9039], ["H", "8f", 0.2409, 0.0089, 0.151], ["H", "8f", 0.217, 0.0788, 0.5235], ["H", "8f", 0.1908, 0.5876, 0.61], ["Cu", "4e", 0, -0.0772, 0.25], ["C", "8f", 0.2374, 0.0671, 0.0727], ["C", "8f", 0.173, 0.268, 0.0589], ["Br", "8f", 0.0427, 0.2543, 0.6001], ["Br", "8f", 0.1341, 0.12, 0.313]], "relaxed_in": "r²SCAN+rVV10", "starting_structure": "a measured one from the Crystallography Open Database"}, "values": {"mean_charges_e": {"N": -1.1, "H": 0.22, "Cu": 0.81, "C": 0.27, "Br": -0.59}, "charges_of_unlike_sites_e": {"H1": 0.13, "H2": 0.47, "H3": 0.47, "H4": 0.12, "H5": 0.07, "H6": 0.09}, "mean_basin_volumes_Å3": {"N": 10.4, "H": 4.9, "Cu": 14.5, "C": 7.7, "Br": 39.5}}, "ground_state": {"method": "r²SCAN+rVV10", "program": "our DFT code", "energy_above_hull_meV_per_atom": 109, "magnetic_order": "antiferromagnetic"}, "notes_on_the_results": {"notes": ["The remaining notes are on the crystal's structure and ground state.", "The crystal's relaxation moved far from the starting structure.", "Its volume ends 18% smaller and its cell's a ends 41% longer than in the measured structure from which it began. The calculation leaves out thermal and zero-point expansion."]}, "run_times": {"this_property": ["Our DFT code, r²SCAN+rVV10 single point with Bader charges (46 atoms, 80 k-points, spin-polarised): 2.2 min on 16 vCPUs (Intel Xeon)."]}}